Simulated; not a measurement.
{"material": "amorphous Mo₇₂B₂₈", "nominal_atomic_percent": {"B": 28.0, "Mo": 72.0}, "how_its_cells_were_made": "The learned potential PET-MAD-S 1.6 cooled 6 melts of about 100 atoms (starting temperature 3700 to 4100 K) at 100 to 110 K/ps, with its pressure corrected to DFT's, to 45% of their starting temperature, and then to 300 K in a few ps. VASP, in r²SCAN at one k-point, without spin, then relaxed each glass's atoms and volume at 0 K. So fast a quench leaves more disorder than a real glass has, and the composition may really crystallise or unmix.", "cell": "Number 5 of 6. One cell's values scatter about the glass's.", "atoms_in_the_cell": {"B": 28, "Mo": 72}, "structure": {"method": "A learned potential's quench, relaxed in r²SCAN by VASP.", "cubic_cell_side_angstrom": 10.976, "positions_angstrom": {"B": [[6.56, 6.27, 1.3], [6.9, 4.83, 5.59], [0.79, 0.03, 5.45], [10.66, 10.47, 0.94], [9.63, 5.16, 9.16], [9.35, 0.78, 9.02], [9.87, 8.37, 3.93], [2.68, 8.31, 5.3], [3.82, 1.85, 8.34], [4.62, 0.95, 5.33], [2.53, 0.71, 8.31], [8.74, 7.49, 6.69], [0.96, 3.29, 10.65], [7.98, 2.08, 0.89], [1.71, 5.26, 5.44], [1.69, 10.65, 9.39], [1.12, 0.74, 1.57], [8.61, 8.71, 9.76], [5.2, 1.03, 3.66], [4.51, 9.67, 3.1], [10.04, 2.53, 3.85], [5.15, 1.07, 9.29], [3.57, 1.68, 3.99], [0.98, 7.84, 2.03], [6.45, 9.32, 6.89], [3.87, 6.22, 6.98], [5.45, 8.42, 9.89], [10.38, 6.66, 6.38]], "Mo": [[5.34, 6.26, 10.36], [2.87, 10.49, 4.6], [0.08, 2.63, 6.05], [5.24, 3.13, 4.85], [7.93, 9.0, 4.97], [6.51, 7.02, 5.92], [7.33, 1.86, 9.66], [0.51, 9.88, 3.09], [8.41, 1.68, 7.19], [1.73, 9.67, 0.56], [3.72, 6.24, 4.8], [0.76, 7.13, 4.37], [3.07, 5.67, 9.0], [5.67, 5.16, 7.51], [2.9, 8.21, 3.06], [4.51, 2.68, 2.04], [3.31, 0.23, 2.07], [6.53, 10.18, 2.79], [8.71, 5.1, 6.99], [5.74, 7.67, 3.11], [10.61, 8.94, 6.06], [8.79, 3.98, 2.47], [4.93, 9.06, 5.2], [0.64, 3.3, 1.82], [1.8, 7.03, 6.86], [7.47, 4.4, 9.21], [8.21, 7.32, 2.48], [9.61, 0.49, 4.91], [10.04, 7.31, 8.6], [0.52, 5.47, 10.36], [2.69, 1.66, 6.22], [0.42, 4.99, 7.56], [8.55, 10.83, 0.01], [1.91, 5.64, 2.4], [1.83, 2.98, 8.67], [9.85, 1.32, 2.0], [6.77, 0.45, 5.43], [2.43, 7.05, 0.35], [6.53, 3.87, 0.76], [8.22, 3.18, 5.07], [10.86, 4.54, 4.4], [7.09, 8.59, 0.45], [5.78, 0.85, 0.57], [6.55, 10.18, 9.01], [7.24, 1.81, 2.98], [4.52, 8.8, 0.97], [4.75, 3.39, 9.61], [3.85, 10.09, 9.74], [8.47, 6.22, 10.85], [6.5, 4.92, 3.39], [1.73, 8.16, 9.22], [9.49, 3.61, 0.08], [1.21, 1.55, 3.73], [10.62, 9.8, 9.46], [4.58, 10.86, 7.25], [4.55, 8.05, 7.86], [2.61, 3.78, 4.09], [0.2, 0.6, 7.61], [10.42, 6.06, 2.06], [5.77, 2.35, 7.27], [2.22, 9.74, 7.1], [0.2, 1.21, 10.5], [10.3, 8.18, 0.51], [8.99, 9.88, 2.53], [7.18, 7.42, 8.55], [8.82, 6.25, 4.62], [2.83, 1.5, 10.77], [3.07, 4.2, 0.35], [8.68, 9.87, 7.52], [4.42, 5.8, 1.95], [10.1, 2.99, 8.69], [3.16, 4.2, 6.76]]}}, "density": {"method": "The volume that VASP's r²SCAN gave after the learned potential's quench.", "known_error": "Against 31 measured amorphous metals it was 3% high on average, and its root-mean-square error in a change was 9%.", "g_per_cm3": 9.06}, "resistivity": {"method": "Calculated by the Kubo–Greenwood formula, in r²SCAN without spin, by our plane-wave PAW DFT code, at 500 eV on a shifted 3×3×3 mesh. The formula's delta function is broadened to a half-width of 0.1 eV at 1/e of its height. The conductivity is averaged over the axes. The structure is VASP's relaxed one, with no thermal motion, so the temperature enters only by the Fermi function. Spin–orbit coupling, localisation beyond the cell, and a real sample's impurities, voids and surfaces are left out.", "known_error": "It narrowly missed our bar on 93 measured amorphous metals with under 40% of Mn, Fe and Co. It was about 10% low on average, and the root-mean-square error of the logarithm was 26% (32% among films), against 53% for one constant. By a split made afterwards, the 71 that are based on transition metals give 21% against 28%, with 83% of clearly different pairs in the right order, where our bar is 85%. All ten that measure over 300 µΩ cm came out at 0.4 to 0.7 of that. Only one of the 93 held nitrogen, and none was a boride or phosphide of an early transition metal.", "cautions": ["Some of these results are doubtful; see the notes after them."], "at_300_k_microohm_cm": 146.0, "at_other_broadenings_microohm_cm": {"0.05 eV": 155.0, "0.2 eV": 139.0, "0.4 eV": 130.0}, "notes_on_the_results": {"cautions": ["In this cell, the program found no broadening at which the conductivity is level at 300 K.", "Among the checked alloys that were calculated at 100 to 200 µΩ cm, one constant did as well as this method (22%), so a small difference from another such alloy may not be real."]}}, "density_of_states": {"method": "Our sums over the same levels, in r²SCAN without spin, by our plane-wave PAW DFT code, each broadened by exp(−x²/s²) with s = 0.15 eV, and counting both spins.", "known_error": "It wasn't checked against measurements. A measured Sommerfeld coefficient is larger than the bare one, by the electrons' coupling to vibrations and spins.", "at_the_fermi_level_per_ev_and_atom": 0.57}, "run_times": ["r²SCAN ground state and Kubo–Greenwood sums in our DFT code (100 atoms): 160 s on 16 vCPUs (AMD EPYC)."]}